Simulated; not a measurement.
{"film": "Ni2Al3", "face": "Ni₂Al₃(10-11)", "precursor": "Ni(iPr-dad)2", "co_reactants": ["Al(CH3CH(CH2)CH3)3"], "abbreviations": {"CH3CH(CH2)CH3": "isobutyl, C4H9", "iPr-dad": "1,4-diisopropyl-1,4-diazabutadiene, C8H16N2"}, "about": "A calculated cycle of thermal atomic layer deposition (ALD), in growth on one face of the film itself, so it says nothing of nucleation on another material. Its values are calculated, and use a measurement only where they say so. The precursor and the process may never have been tried, and volatility wasn't calculated. * marks an adsorbed species, (g) a gas and (s) a solid. Formulas show which atoms are joined, and no multiple bonds.", "caveat": "In rev-vdW-DF2's tests of this slab with Cl, CO and an adatom, a finer k-mesh than the energies' moved an energy of adsorption by up to 0.01 eV (0.9%), a wider cell (where the site was the same) by 0.01 eV (0.9%), and more held layers by 0.04 eV (2.9%), where the percentages are of those energies' mean size.", "series": ["Thermal ALD on Ni₂Al₃(10-11) with Al(CH3CH(CH2)CH3)3, in which the metal's precursor changes", "Thermal ALD on Ni₂Al₃(10-11) from Ni(iPr-dad)2, in which the co-reactant changes", "Thermal ALD from Ni(iPr-dad)2 and Al(CH3CH(CH2)CH3)3, in which the film or its face changes"], "conditions": "Ni(iPr-dad)2 at 10 Pa for 2 s, then Al(CH3CH(CH2)CH3)3 at 100 Pa for 10 s, each followed by 5 s in vacuum.", "method": {"slab": "The slab was cut from the crystal at rev-vdW-DF2's lattice (a = 4.023, c = 4.895 Å), and is 8.5 Å thick, with its lowest 56% of atoms held and Al outermost. In rev-vdW-DF2 it had the lowest surface energy of 27 endings of 9 low-index faces that aren't polar, each in its smallest cell, at chemical potentials midway between those of the film's equilibria with its two neighbouring solids.", "dft": "Plane-wave PAW DFT in our DFT code. Each adsorbed fragment and each step was calculated alone on a slab about 11 to 14 Å wide. Learned potentials proposed poses and paths, and rev-vdW-DF2 gave the structures and the adsorbates' harmonic vibrations. r²SCAN+rVV10, optB88-vdW and RPBE are single points on those. optB88-vdW is close kin to rev-vdW-DF2, so their agreement shows little. RPBE has no dispersion, and can leave a molecule unbound on those structures, which acts as a false barrier to its landing, so its kinetics means little for bulky precursors.", "network": "The steps were listed by rule: the loss of each ligand, the scissions of small fragments, chosen transfers of H and of ligands, and the ways to volatile products. A step outside that list may be faster. A metal complex or silane that any of our cycles doses is taken only in the pose in which it lands, even where a step makes it on the face. Some have a form that is lower by 0.2 to about 2 eV, so such a step can be far too slow. A larger ligand breaks down only by the one or two routes that a rough search with the learned potential PET-MAD found easiest, and takes H in one order. That choice matters: for one Ru precursor, adding other cycles' carbon fragments cut the growth 7 to 600 times, and the precursor's own deposition thousands of times. The co-reactant by itself runs on all this cycle's steps, which depend on the precursor's ligands, so its own deposit, and whether growth counts as self-limited, can differ greatly between cycles on one face.", "rates": "Harmonic transition-state theory, on the adsorbates' own modes less a saddle's lowest, with those under 50 cm⁻¹ raised to that, and ideal gases with their full entropy. There's no tunnelling, and equivalent paths count once. Diffusion and a molecule's landing in its adsorbed state are assumed to have no barrier. An atom joins or leaves a solid, with no barrier, as a bare adatom. On a flat face a lone one usually lies well above the solid, so the last ligand may leave more easily at a real step or island. A metal atom can also do so with one of the face's O, as at a kink, and in a further run with one halogen. Either can give etching, which may or may not be real. Where DFT's layers of a compound film's own elements, or of Al or Zn, gather into islands, atoms also pass straight between those and the solids, which can speed etching as well as growth, though a step's values are a lone adatom's. Other atoms first have to leave theirs.", "simulation": "Our own mean-field rate equations, with 15 sites a nm² and nothing fitted to measurements, ran from the clean face for up to 100 cycles. Residues can go on building up for thousands, so even a growth that isn't marked as still changing may later fall, or stop. By-products never return, one with a metal, Si or B but no C or H leaves no faster than its vapour pressure in that functional allows (where it isn't also a reactant, and the calculated solids and 100 Pa of O2 can make it up; RPBE's is often many powers of ten above the others', and can give false etching), and the face keeps its structure. In a cycle, residues stay on top and block the face, and a solid that their chemical potentials favour is only noted. The precursor was also run by itself, on the steps that all its cycles on this face share, and once more with its metal's carbides, nitrides, oxides and phosphides free to grow and one atomic layer of the film within reach. Any carbon of its own can also become graphite, with no barrier, in a third such run, and in no other. In those three its own O, and its N except on a nitride, are crowded as its other fragments are. No other solid has a surface of its own, so the model can miss the growth of an oxide that ends a real window. The cycles ended sooner only where they repeated exactly, or were very slow to integrate. Any others are marked as still changing if their deposit varied by over 5% plus 0.005 atoms a nm² in the last 30, unless they swing. A swing's mean can depend on the time steps. The metal and each calculated compound of the film's two elements can grow, with no barrier to nucleation or to mixing, though a bare metal atom reaches a compound only through its pure solid, and one atomic layer of the earlier film can react in each cycle, or in the whole of a reactant's run by itself. Many windows rest on that depth. Bare foreign adatoms that are under 1e-20 a site name no solid, unless the face also holds islands of them, or bare carbon chains.", "crowding": "A fragment's binding weakens as in DFT's layers of it, or of one with the same two or more atoms other than H, and steeply beyond the densest, which a small cell can make too sharp for a large ligand. Any other, and NH3, is raised by the layer's spreading pressure times its van der Waals footprint, and if it's volatile by at most its binding. Any attraction in DFT's layers is left out, unless single atoms gather into islands. A gas with a calculated vapour pressure counts as volatile above 1e-4 Pa, a sharp switch that can itself start or stop the growth. Only this cycle's own layers lend their curves, so another cycle on this face may crowd the same fragment differently. A molecule that may lie on top of the layer takes almost no room, so one that evaporates slowly can pile up past a layer. A metal complex's saddle is raised as its reactants are, and any other by the mean of its two sides. There are no hydrogen bonds between unlike species, so NH3 and H2O are hindered too much. In 5678 of our rev-vdW-DF2 calculations of a fragment or a saddle in a layer of another, made after this rule was chosen, the mean rise was 0.52 eV, and 0.80 eV by this rule, whose mean error was 0.50 eV (77% of the rises' mean size). 40% of those layers were of O, CO, Cl or F, and 75% on pure metals. A full layer can jam, since a step's products need their whole size in it, which can give a false lack of growth. Growth can be very sensitive to those sizes: making one residue 7% smaller cut one cycle's a hundredfold, and giving fragments that differ only in H their own sizes, in place of one, moved some onsets by over 200 K, in several functionals alike. The model also assumes that H crowds only H, that bare metal atoms crowd only each other, that a co-reactant's own O, N, halogen, Si, B, Al or Zn species crowd only each other (but for O beside a halide or oxide precursor), and that all the rest crowd each other. In DFT's layers those groups do crowd each other. The assumption stands in for a real layer's defects and for reactions on top of it, so the groups' amounts can add up to more than a real face holds. One further run has a single group. Where a layer was calculated in two cells, and its lone fragment binds more strongly in the wider one than in the narrower, that gain is left out, as is any smaller repulsion."}, "checks_against_measurements": ["This model missed our pass mark against published processes (70% of each outcome right, and temperatures within 50 K, better than guessing their median and 75% in order). So did an earlier version, whose cases guided its changes. It ran at its own doses, on flat faces, and is fitted to no case, but wasn't built blind to any. Growth counted, self-limited or not, at any temperature that the paper tried, unless one foreign solid stayed favoured. The figures are rev-vdW-DF2's. Its new cases are too few for a pass. Of 6 processes that grew the metal, it grew it in 3, but all of those are just old cases with one more dose. In 6 that grew an oxide or a nitride, it grew no metal, but nothing else either. For 7 precursors, its temperatures of decomposition were a mean 219 K from the published ones (42% of the absolute temperature; +162 K with its sign), or 120 K (23%; +40 K) if their carbon can become graphite, against 85 K for guessing their median. Many of the published ones are only upper bounds, and one is disputed. On the old cases, which are no test of the changes, it grew the metal in 19 of the 24 that did (RPBE in 4, and rev-vdW-DF2 in 2 if every adsorbate crowds every other), and wrongly in 3 of the 11 that didn't. It was off by 78 K (16%; +58 K) in 18 lowest reported temperatures of growth, against 47 K for guessing, and by 267 K (50%; +255 K) in 8 of decomposition, or 126 K (24%; +37 K) with graphite, against 86 K. Temperatures outside 50 to 650 °C count as those ends, and without graphite 9 of the 15 precursors didn't decompose below 650 °C. Most of the processes that grew the metal burn the ligands of Ru, Rh or Ir, and none confirms the model's growth from a chloride, or of a silicide or an aluminide.", "The model also missed our pass mark on published processes for Co, Cu, Ni, Pt, W and four nitrides, with no silicide or aluminide among them. They were listed beforehand, but the model was then changed after runs on closely related cycles, and a few weren't calculated. In rev-vdW-DF2 it grew the metal in 13 of 15 that did (7 if every adsorbate crowds every other, and 4 in RPBE), though two of those were only a Cu precursor's own decomposition. The count stayed at 13 until more of nitrogen's steps were added, which made it 14, but that came after these results had been seen, so the gain is no test. It grew the metal in just 2 of 12 more that had been set aside as poorer tests. It grew a conducting nitride in 2 of 10 that did, and only from 450 °C. Of 28 that gave an oxide, another nitride or nothing, it wrongly grew the conductor in 11 (4 with that crowding), and nothing in 14. With O₂ or O₃ as the only co-reactant, all 12 processes of Co, Cu, Ni and W really gave oxides, but it gave the metal in 7. It was off by a mean 122 K (23% of the absolute temperature; +89 K with its sign) in 11 lowest reported temperatures of growth, most of all on the nitrides, against 79 K for guessing their median. In 11 temperatures of decomposition, many only bounds and none on Cu or Ni, it was off by 264 K (51%; +264 K), or 135 K (26%; +84 K) with graphite, against 66 K. Those figures count as 650 °C the 2 that didn't grow below that, and the 7 that didn't decompose (1 with graphite).", "Against the tabulated enthalpies of 26 whole reactions of 12 precursors (halides, carbonyls and RuO₄), for each molecule of precursor, the mean absolute error was 1.57 eV (47% of the mean size) in rev-vdW-DF2, 1.59 (47%) in r²SCAN+rVV10, 1.94 (57%) in optB88-vdW and 1.76 (52%) in RPBE. Every one was too far uphill in every method, so the methods' spread doesn't show this error. VASP repeated three of them in all but RPBE, and was a further 0.05 to 0.36 eV uphill (2% to 13% of the error). In rev-vdW-DF2, 93 differences between them of over 0.3 eV (5.1 on average) were 15% off, and 95% had the right sign. So rev-vdW-DF2 missed our pass mark (0.5 eV and 15%). For 3 that burn two precursors' ligands, the mean absolute error was 5.53 eV (8.9% of the mean size) in rev-vdW-DF2, 4.46 (7.1%) in r²SCAN+rVV10, 5.67 (9.1%) in optB88-vdW and 4.88 (7.8%) in RPBE. So rev-vdW-DF2 missed our pass mark (the same).", "Against 15 barriers of small molecules on Ru, Rh, Ir and NiAl, derived from measurements (three are those of functionals that match molecular beams, one of them RPBE), the mean absolute error was 0.41 eV (46% of the mean size) in rev-vdW-DF2, 0.50 (55%) in r²SCAN+rVV10, 0.35 (39%) in optB88-vdW and 0.16 (18%) in RPBE. On average rev-vdW-DF2 put the 7 from the gas 0.56 eV (77%) too low, the 5 splittings on the surface 0.29 eV (31%) too low and the 3 recombinations 0.28 eV (22%) too high. In rev-vdW-DF2, 29 differences between them of over 0.2 eV (0.87 on average) were 58% off, and 86% had the right sign. So rev-vdW-DF2 missed our pass mark (0.2 eV and 25%, with differences under 50% off and 85% right in sign). RPBE met it. Trends between faces are barely tested. No measured case had a halogen, a precursor or a large ligand, or was on Mo or a silicide.", "Against 9 binding energies of H, O and small molecules on Ru, Rh and Ir, derived from measurements, the mean absolute error was 0.33 eV (29% of the mean size) in rev-vdW-DF2, 0.49 (43%) in r²SCAN+rVV10, 0.33 (29%) in optB88-vdW and 0.29 (25%) in RPBE. In rev-vdW-DF2, all of them were too strong. RPBE's error is mostly that of NH₃ and two alkanes, which it binds too weakly or not at all. In rev-vdW-DF2, 7 differences between them of over 0.2 eV (0.61 on average) were 25% off, and 100% had the right sign. So rev-vdW-DF2 missed our pass mark (0.2 eV and 25%, with differences under 50% off and 85% right in sign). Trends between faces are barely tested. No measured case had a halogen, a precursor or a large ligand, or was on Mo or a compound."], "this_network": {"fragments": 71, "steps": {"with a saddle": 99, "with no saddle on their lowest proposed path": 1, "with an estimated top": 1, "dropped, since a fragment of theirs falls apart by itself": 1}, "layers": 15}, "how_steps_are_given": "Each functional's list is the reaction energy and the barrier (electronic, in eV), and log10 of the rate constant per second at 200, 300 and 400 °C. All are for the bare face, and count from reactants that lie apart, so crowding changes them. A rate is the constant times each reactant's coverage, and a landing's is for one site at its dose's pressure. The bonds and the prefactor are rev-vdW-DF2's, and the prefactor goes with the electronic barrier at 300 °C. The lists of fastest steps rank only scissions, chosen transfers and desorption, and not additions or most other reverse steps, which may be faster.", "cycle": {"simulation": "rev-vdW-DF2's at 400 °C", "outcome": "the cycles deposit an excess of the co-reactant's metal, with solid AlN favoured; the co-reactant by itself, from the clean face, goes on depositing its own metal", "route": "A closed route for one unit of film, which doesn't run at any useful rate. It's pieced together from the commonest steps in any of that simulation's cycles, with a preference for taking up a co-reactant and for ordinary by-products.", "net": {"reaction": "2 Ni(iPr-dad)2(g) + 3 Al(CH3CH(CH2)CH3)3(g) → Ni2Al3(s) + 9 CH3C(CH2)CH3(g) + 8 CH3CCH(g) + 8 HCN(g) + 33/2 H2(g)", "electronic energy, and free energy at 200, 300 and 400 °C with each gas at 1 bar, in eV": {"rev-vdW-DF2": [35.96, 4.09, -1.45, -7.02], "r²SCAN+rVV10": [39.25, 7.38, 1.84, -3.73], "optB88-vdW": [35.56, 3.69, -1.85, -7.42], "RPBE": [27.5, -4.38, -9.92, -15.48]}, "agreement": "The functionals disagree on the sign at 300 °C, where they differ by up to 11.76 eV, or 312% of its mean size.", "by_other_methods": {"about": "Enthalpy at 298 K, partly from measurement. The gases and the solid's free atoms are in each method, in Gaussians, with rev-vdW-DF2's vibrations. The atoms condense by their elements' measured enthalpies of sublimation (CRC Handbook, 2000), and a compound forms from its elements in rev-vdW-DF2. It has no spin–orbit coupling, whose lowering of a heavy atom would put deposition further downhill. No rate or simulation uses it. Against the tabulated enthalpies of 12 reductions of gaseous halides and oxides by H₂, the mean absolute error was 0.46 eV (20% of the mean size) in ωB97M-V, 0.55 (23%) in ωB97M(2) and 0.35 (15%) in CCSD(T). So ωB97M-V missed our pass mark (0.5 eV and 15%). On the 26 reactions by which the slabs' methods were checked, the mean absolute error was 0.72 eV (21% of the mean size) in ωB97M-V, 0.85 (25%) in ωB97M(2) and 0.32 (9.4%) in CCSD(T). On the 3 that burn ligands, the mean absolute error was 1.68 eV (2.7% of the mean size) in ωB97M-V, 1.68 (2.7%) in ωB97M(2) and 0.32 (2.1%) in CCSD(T) (on the 1 that gave a value). No scored case had Rh or Ir. The double hybrid ωB97M(2) can break down on Ni and Co complexes: it gives 4.0 eV for Ni(CO)4 → Ni + 4 CO, over twice CCSD(T)'s 1.9. No scored case had Co.", "enthalpy_at_25_°C_eV": {"ωB97M-V": 30.1, "ωB97M(2)": 30.21}}}, "doses": [{"dose": "Ni(iPr-dad)2", "sum": "2 Ni(iPr-dad)2(g) + 3 Al* + 15 C* → Ni2Al3(s) + 8 CH2CC* + 33/2 H2(g) + 4 C2* + 15 CH* + 8 N*", "steps": [{"step": "Ni(iPr-dad)2(g) → Ni(iPr-dad)2*", "times": "2", "rev-vdW-DF2": [-2.54, 0.0, 3.6, 3.6, 3.6], "r²SCAN+rVV10": [-2.68, 0.0, 3.6, 3.6, 3.6], "optB88-vdW": [-2.77, 0.0, 3.6, 3.6, 3.6], "RPBE": [-0.09, 0.0, -2.2, -2.3, -2.2]}, {"step": "Ni(iPr-dad)2* → Ni(iPr-dad)* + CH3CH(CH3)NCHCHNC(CH3)CH3* + H*", "times": "2", "note": "No minimum was found for Ni(CH3CH(CH3)NCHCHNC(CH3)CH3)(iPr-dad)*, whose pieces stand for it.", "rev-vdW-DF2": [-4.28, 1.04, 1.9, 3.7, 4.9], "r²SCAN+rVV10": [-4.31, 1.19, 0.4, 2.4, 3.8], "optB88-vdW": [-4.3, 1.02, 2.2, 3.9, 5.1], "RPBE": [-4.1, 1.03, 2.0, 3.7, 4.9], "bonds_at_the_saddle": "C–H 1.78 Å", "log10_prefactor": 12.8}, {"step": "Ni(iPr-dad)* → Ni* + iPr-dad*", "times": "2", "note": "Its lowest proposed path had no saddle. Any further barrier is the height of a pose on that path over the lowest one.", "rev-vdW-DF2": [-0.15, 7.6, 8.6, 9.2], "r²SCAN+rVV10": [0.03, 0.6, 7.1, 8.1, 8.9], "optB88-vdW": [-0.18, 0.51, 8.1, 8.9, 9.6], "RPBE": [-0.13, 7.6, 8.6, 9.3], "log10_prefactor": 13.4}, {"step": "iPr-dad* → CH3CH(CH3)NCHCH* + CH3CH(CH3)N*", "times": "2", "rev-vdW-DF2": [-1.13, 0.95, 3.9, 5.6, 6.8], "r²SCAN+rVV10": [-1.28, 0.99, 3.4, 5.2, 6.5], "optB88-vdW": [-1.24, 0.86, 4.8, 6.4, 7.5], "RPBE": [-1.36, 0.92, 4.2, 5.8, 7.0], "bonds_at_the_saddle": "N–C 2.10 Å", "log10_prefactor": 13.9}, {"step": "CH3CH(CH3)NCHCHNC(CH3)CH3* → CH3C(CH3)NCHCH* + CH3CH(CH3)N*", "times": "2", "rev-vdW-DF2": [-0.45, 1.16, 1.5, 3.6, 5.0], "r²SCAN+rVV10": [-0.57, 1.23, 0.8, 3.0, 4.5], "optB88-vdW": [-0.51, 1.1, 2.2, 4.1, 5.5], "RPBE": [1.14, 1.8, 3.8, 5.2], "bonds_at_the_saddle": "C–N 2.16 Å", "log10_prefactor": 13.8}, {"step": "CH3CH(CH3)NCHCH* → CH3CH(CH3)N* + C2H2*", "times": "2", "rev-vdW-DF2": [-0.52, 1.29, 0.1, 2.3, 3.9], "r²SCAN+rVV10": [-0.64, 1.26, 0.5, 2.7, 4.2], "optB88-vdW": [-0.6, 1.27, 0.3, 2.5, 4.1], "RPBE": [-0.19, 1.57, -2.8, 0.0, 1.9], "bonds_at_the_saddle": "C–N 2.00 Å", "log10_prefactor": 13.7}, {"step": "CH3C(CH3)NCHCH* → CH3C(CH3)N* + C2H2*", "times": "2", "rev-vdW-DF2": [-0.96, 0.93, 5.4, 7.1, 8.3], "r²SCAN+rVV10": [-1.13, 0.84, 6.4, 7.9, 9.0], "optB88-vdW": [-1.03, 0.85, 6.2, 7.8, 8.9], "RPBE": [-0.82, 0.66, 8.3, 9.4, 10.3], "bonds_at_the_saddle": "C–N 2.31 Å", "log10_prefactor": 15.3}, {"step": "CH3CH(CH3)N* → CH3C(CH3)N* + H*", "times": "6", "rev-vdW-DF2": [0.11, 0.64, 7.5, 8.4, 9.1], "r²SCAN+rVV10": [0.1, 0.74, 6.4, 7.6, 8.4], "optB88-vdW": [0.08, 0.63, 7.6, 8.6, 9.2], "RPBE": [0.19, 0.56, 8.3, 9.1, 9.7], "bonds_at_the_saddle": "C–H 1.60 Å", "log10_prefactor": 14.1}, {"step": "CH3C(CH3)N* → CH3CCH3* + N*", "times": "8", "rev-vdW-DF2": [-0.82, 0.85, 5.6, 7.1, 8.1], "r²SCAN+rVV10": [-0.92, 0.75, 6.6, 7.9, 8.9], "optB88-vdW": [-0.91, 0.75, 6.5, 7.9, 8.8], "RPBE": [-0.93, 0.75, 6.6, 7.9, 8.9], "bonds_at_the_saddle": "C–N 2.47 Å", "log10_prefactor": 14.5}, {"step": "CH3CCH3* → CH3CCH2* + H*", "times": "8", "rev-vdW-DF2": [0.09, 1.07, 3.1, 4.9, 6.1], "r²SCAN+rVV10": [-0.04, 1.1, 2.8, 4.6, 5.9], "optB88-vdW": [0.06, 1.06, 3.2, 5.0, 6.2], "RPBE": [0.32, 1.17, 2.1, 4.0, 5.4], "bonds_at_the_saddle": "C–H 1.75 Å", "log10_prefactor": 14.3}, {"step": "CH3CCH2* → CH3CCH* + H*", "times": "8", "rev-vdW-DF2": [-0.38, 8.3, 9.1, 9.8], "r²SCAN+rVV10": [-0.32, 0.6, 7.8, 8.8, 9.5], "optB88-vdW": [-0.46, 0.53, 8.5, 9.3, 9.9], "RPBE": [-0.36, 0.57, 8.1, 9.0, 9.7], "bonds_at_the_saddle": "C–H 1.75 Å", "log10_prefactor": 14.0}, {"step": "CH3CCH* → CH2CCH* + H*", "times": "8", "rev-vdW-DF2": [-0.08, 1.13, 2.1, 4.0, 5.3], "r²SCAN+rVV10": [-0.2, 1.1, 2.4, 4.2, 5.5], "optB88-vdW": [-0.1, 1.16, 1.7, 3.7, 5.0], "RPBE": [-0.04, 1.22, 1.2, 3.2, 4.6], "bonds_at_the_saddle": "C–H 1.63 Å", "log10_prefactor": 13.9}, {"step": "CH2CCH* → CH2CC* + H*", "times": "8", "rev-vdW-DF2": [0.5, 1.57, -1.8, 0.9, 2.8], "r²SCAN+rVV10": [0.51, 1.62, -2.3, 0.5, 2.4], "optB88-vdW": [0.44, 1.55, -1.6, 1.1, 3.0], "RPBE": [1.62, -2.3, 0.5, 2.4], "bonds_at_the_saddle": "C–H 1.98 Å", "log10_prefactor": 14.7}, {"step": "C2H2* → CHC* + H*", "times": "4", "rev-vdW-DF2": [0.66, 1.6, -2.4, 0.4, 2.4], "r²SCAN+rVV10": [0.63, 1.61, -2.5, 0.3, 2.2], "optB88-vdW": [0.65, 1.6, -2.4, 0.4, 2.3], "RPBE": [0.62, 1.63, -2.7, 0.1, 2.1], "bonds_at_the_saddle": "C–H 1.86 Å", "log10_prefactor": 14.4}, {"step": "CHC* → C2* + H*", "times": "4", "rev-vdW-DF2": [0.35, 1.04, 3.2, 5.0, 6.2], "r²SCAN+rVV10": [0.42, 1.04, 3.2, 4.9, 6.2], "optB88-vdW": [0.23, 0.98, 3.9, 5.5, 6.7], "RPBE": [0.44, 1.13, 2.2, 4.2, 5.5], "bonds_at_the_saddle": "C–H 1.71 Å", "log10_prefactor": 14.1}, {"step": "C* + H* → CH*", "times": "15", "rev-vdW-DF2": [-0.57, 1.39, -1.4, 1.1, 2.9], "r²SCAN+rVV10": [-0.58, 1.54, -3.0, -0.2, 1.8], "optB88-vdW": [-0.5, 1.44, -1.9, 0.7, 2.5], "RPBE": [-0.61, 1.41, -1.7, 0.9, 2.7], "bonds_at_the_saddle": "C–H 1.79 Å", "log10_prefactor": 13.3}, {"step": "2 H* → H2*", "times": "33/2", "rev-vdW-DF2": [0.8, 1.05, 2.4, 4.2, 5.6], "r²SCAN+rVV10": [0.92, 1.19, 0.9, 3.0, 4.5], "optB88-vdW": [0.87, 1.13, 1.5, 3.5, 5.0], "RPBE": [0.73, 1.05, 2.3, 4.2, 5.6], "bonds_at_the_saddle": "H–H 0.92 Å", "log10_prefactor": 13.4}, {"step": "H2* → H2(g)", "times": "33/2", "rev-vdW-DF2": [0.05, 0.05, 11.5, 11.4, 11.3], "r²SCAN+rVV10": [0.05, 0.05, 11.5, 11.4, 11.3], "optB88-vdW": [0.06, 0.06, 11.3, 11.3, 11.2], "RPBE": [-0.01, 0.0, 12.1, 11.9, 11.8], "log10_prefactor": 11.8}, {"step": "Ni* → Ni(s)", "times": "2", "reaction_energy_eV": {"rev-vdW-DF2": 0.06, "r²SCAN+rVV10": -0.2, "optB88-vdW": 0.13, "RPBE": 0.2}}, {"step": "2/3 Ni(s) + Al* → 1/3 Ni2Al3(s)", "times": "3", "reaction_energy_eV": {"rev-vdW-DF2": -0.96, "r²SCAN+rVV10": -1.05, "optB88-vdW": -0.91, "RPBE": -0.89}}]}, {"dose": "Al(CH3CH(CH2)CH3)3", "sum": "3 Al(CH3CH(CH2)CH3)3(g) + 8 CH2CC* + 4 C2* + 15 CH* + 8 N* → 3 Al* + 9 CH3C(CH2)CH3(g) + 8 CH3CCH(g) + 8 HCN(g) + 15 C*", "steps": [{"step": "Al(CH3CH(CH2)CH3)3(g) → Al(CH3CH(CH2)CH3)3*", "times": "3", "rev-vdW-DF2": [-1.48, 0.0, 4.8, 4.7, 4.7], "r²SCAN+rVV10": [-1.59, 0.0, 4.8, 4.7, 4.7], "optB88-vdW": [-1.57, 0.0, 4.8, 4.7, 4.7], "RPBE": [0.3, 0.3, -4.6, -3.9, -3.4]}, {"step": "Al(CH3CH(CH2)CH3)3* → Al(CH3CH(CH2)CH3)2* + CH3CH(CH2)CH3*", "times": "3", "rev-vdW-DF2": [-0.86, 0.03, 12.5, 12.5, 12.5], "r²SCAN+rVV10": [-0.91, 0.06, 12.1, 12.3, 12.3], "optB88-vdW": [-0.84, 0.03, 12.5, 12.5, 12.6], "RPBE": [-1.04, 0.01, 12.7, 12.7, 12.7], "bonds_at_the_saddle": "Al–C 2.47 Å", "log10_prefactor": 12.8}, {"step": "Al(CH3CH(CH2)CH3)2* → Al(CH3CH(CH2)CH3)* + CH3CH(CH2)CH3*", "times": "3", "rev-vdW-DF2": [-0.65, 0.12, 11.0, 11.2, 11.4], "r²SCAN+rVV10": [-0.63, 0.15, 10.7, 11.0, 11.2], "optB88-vdW": [-0.69, 0.11, 11.1, 11.3, 11.5], "RPBE": [-0.82, 0.0, 12.4, 12.4, 12.4], "bonds_at_the_saddle": "Al–C 2.50 Å", "log10_prefactor": 12.3}, {"step": "Al(CH3CH(CH2)CH3)* → Al* + CH3CH(CH2)CH3*", "times": "3", "rev-vdW-DF2": [-0.24, 0.86, 3.9, 5.4, 6.6], "r²SCAN+rVV10": [-0.2, 0.96, 2.8, 4.6, 5.8], "optB88-vdW": [-0.24, 0.92, 3.2, 4.9, 6.1], "RPBE": [-0.1, 1.02, 2.2, 4.1, 5.4], "bonds_at_the_saddle": "Al–C 2.48 Å", "log10_prefactor": 13.0}, {"step": "CH3CH(CH2)CH3* → CH3C(CH2)CH3* + H*", "times": "9", "rev-vdW-DF2": [-0.17, 0.89, 4.6, 6.1, 7.2], "r²SCAN+rVV10": [-0.14, 0.95, 4.0, 5.6, 6.7], "optB88-vdW": [-0.22, 0.88, 4.8, 6.2, 7.3], "RPBE": [-0.02, 0.94, 4.1, 5.7, 6.8], "bonds_at_the_saddle": "C–H 2.06 Å", "log10_prefactor": 14.0}, {"step": "CH3C(CH2)CH3* → CH3C(CH2)CH3(g)", "times": "9", "rev-vdW-DF2": [1.48, 1.48, 2.0, 4.7, 6.6], "r²SCAN+rVV10": [1.55, 1.55, 1.3, 4.1, 6.1], "optB88-vdW": [1.56, 1.56, 1.3, 4.1, 6.0], "RPBE": [0.64, 0.64, 11.0, 12.1, 12.9], "log10_prefactor": 17.8}, {"step": "CH* → C* + H*", "times": "15", "rev-vdW-DF2": [0.57, 1.95, -6.3, -2.9, -0.5], "r²SCAN+rVV10": [0.58, 2.11, -8.0, -4.3, -1.7], "optB88-vdW": [0.5, 1.93, -6.1, -2.7, -0.3], "RPBE": [0.61, 2.03, -7.1, -3.6, -1.0], "bonds_at_the_saddle": "C–H 1.79 Å", "log10_prefactor": 14.3}, {"step": "CH2CC* + H* → CH2CCH*", "times": "8", "rev-vdW-DF2": [-0.5, 1.06, 2.1, 4.1, 5.4], "r²SCAN+rVV10": [-0.51, 1.11, 1.6, 3.6, 5.1], "optB88-vdW": [-0.44, 1.11, 1.6, 3.7, 5.1], "RPBE": [1.08, 1.9, 3.9, 5.3], "bonds_at_the_saddle": "C–H 1.98 Å", "log10_prefactor": 13.4}, {"step": "CH2CCH* + H* → CH3CCH*", "times": "8", "rev-vdW-DF2": [0.08, 1.21, 0.2, 2.4, 4.0], "r²SCAN+rVV10": [0.2, 1.3, -0.8, 1.6, 3.3], "optB88-vdW": [0.1, 1.27, -0.4, 1.9, 3.5], "RPBE": [0.04, 1.26, -0.3, 2.0, 3.6], "bonds_at_the_saddle": "C–H 1.63 Å", "log10_prefactor": 13.0}, {"step": "CH3CCH* → CH3CCH(g)", "times": "8", "rev-vdW-DF2": [2.66, 2.66, -10.2, -5.4, -2.0], "r²SCAN+rVV10": [2.8, 2.8, -11.7, -6.6, -3.0], "optB88-vdW": [2.72, 2.72, -10.8, -5.9, -2.4], "RPBE": [1.87, 1.87, -1.8, 1.6, 3.9], "log10_prefactor": 18.0}, {"step": "C2* + H* → CHC*", "times": "4", "rev-vdW-DF2": [-0.35, 0.69, 5.4, 6.7, 7.6], "r²SCAN+rVV10": [-0.42, 0.62, 6.1, 7.3, 8.1], "optB88-vdW": [-0.23, 0.74, 4.8, 6.2, 7.2], "RPBE": [-0.44, 0.69, 5.4, 6.7, 7.6], "bonds_at_the_saddle": "C–H 1.71 Å", "log10_prefactor": 12.8}, {"step": "CHC* + H* → C2H2*", "times": "4", "rev-vdW-DF2": [-0.66, 0.93, 3.1, 4.8, 6.0], "r²SCAN+rVV10": [-0.63, 0.98, 2.6, 4.4, 5.7], "optB88-vdW": [-0.65, 0.95, 2.9, 4.6, 5.8], "RPBE": [-0.62, 1.01, 2.3, 4.1, 5.4], "bonds_at_the_saddle": "C–H 1.86 Å", "log10_prefactor": 13.0}, {"step": "C2H2* + H* → CH2CH*", "times": "4", "rev-vdW-DF2": [0.34, 0.99, 2.4, 4.3, 5.6], "r²SCAN+rVV10": [0.28, 0.98, 2.5, 4.3, 5.6], "optB88-vdW": [0.43, 1.04, 1.8, 3.8, 5.2], "RPBE": [0.31, 0.97, 2.6, 4.4, 5.7], "bonds_at_the_saddle": "C–H 1.81 Å", "log10_prefactor": 13.0}, {"step": "CH2CH* → CH2* + CH*", "times": "4", "rev-vdW-DF2": [-1.19, 1.16, 2.1, 4.2, 5.7], "r²SCAN+rVV10": [-1.31, 1.07, 3.0, 4.9, 6.3], "optB88-vdW": [-1.26, 1.09, 2.9, 4.8, 6.2], "RPBE": [-1.32, 1.07, 3.0, 5.0, 6.3], "bonds_at_the_saddle": "C–C 2.40 Å", "log10_prefactor": 14.4}, {"step": "CH2* + N* → CH2N*", "times": "8", "rev-vdW-DF2": [1.19, 2.28, -10.5, -6.3, -3.3], "r²SCAN+rVV10": [1.33, 2.3, -10.7, -6.5, -3.5], "optB88-vdW": [1.28, 2.27, -10.4, -6.2, -3.3], "RPBE": [1.25, 2.3, -10.7, -6.5, -3.5], "bonds_at_the_saddle": "C–N 2.39 Å", "log10_prefactor": 13.8}, {"step": "CH2N* → HCN* + H*", "times": "8", "rev-vdW-DF2": [0.16, 1.25, 1.2, 3.3, 4.8], "r²SCAN+rVV10": [0.2, 1.31, 0.7, 2.9, 4.4], "optB88-vdW": [0.07, 1.22, 1.6, 3.6, 5.1], "RPBE": [0.24, 1.31, 0.6, 2.8, 4.4], "bonds_at_the_saddle": "C–H 1.92 Å", "log10_prefactor": 14.4}, {"step": "HCN* → HCN(g)", "times": "8", "rev-vdW-DF2": [2.47, 2.47, -8.6, -4.1, -0.9], "r²SCAN+rVV10": [2.66, 2.66, -10.7, -5.8, -2.4], "optB88-vdW": [2.54, 2.54, -9.4, -4.7, -1.5], "RPBE": [1.73, 1.73, -0.8, 2.4, 4.6], "log10_prefactor": 17.6}, {"step": "CH* + H* → CH2*", "times": "4", "rev-vdW-DF2": [0.58, 1.8, -5.9, -2.6, -0.2], "r²SCAN+rVV10": [0.78, 1.95, -7.5, -3.9, -1.3], "optB88-vdW": [0.6, 1.87, -6.7, -3.2, -0.8], "RPBE": [0.43, 1.81, -6.0, -2.7, -0.3], "bonds_at_the_saddle": "C–H 1.60 Å", "log10_prefactor": 13.3}]}]}, "competing_reactions": {"fastest_steps_of_each_reactant_and_ligand": {"Ni(iPr-dad)2*": [{"step": "Ni(iPr-dad)2* → Ni(iPr-dad)* + CH3CH(CH3)NCHCHNC(CH3)CH3* + H*", "values": "as above"}, {"step": "Ni(iPr-dad)2* → Ni(iPr-dad)* + iPr-dad*", "note": "Its top isn't a converged saddle, but is held where a learned potential's was.", "rev-vdW-DF2": [-4.15, 0.5, 2.6, 4.0], "r²SCAN+rVV10": [-4.18, 0.95, 2.4, 4.1, 5.3], "optB88-vdW": [-4.09, 1.1, 0.8, 2.8, 4.2], "RPBE": [-4.11, 6.8, 7.7, 8.4], "log10_prefactor": 12.5}, {"step": "Ni(iPr-dad)2* → Ni(iPr-dad)2(g)", "rev-vdW-DF2": [2.54, 2.54, -7.3, -2.6, 0.6], "r²SCAN+rVV10": [2.68, 2.68, -8.8, -3.9, -0.5], "optB88-vdW": [2.77, 2.77, -9.7, -4.6, -1.1], "RPBE": [0.09, 0.09, 13.0, 13.1, 13.1], "log10_prefactor": 19.7}], "Al(CH3CH(CH2)CH3)3*": [{"step": "Al(CH3CH(CH2)CH3)3* → Al(CH3CH(CH2)CH3)2* + CH3CH(CH2)CH3*", "values": "as above"}, {"step": "Al(CH3CH(CH2)CH3)3* → Al(CH3CH(CH2)CH3)3(g)", "rev-vdW-DF2": [1.48, 1.48, 3.4, 6.1, 7.9], "r²SCAN+rVV10": [1.59, 1.59, 2.2, 5.1, 7.1], "optB88-vdW": [1.57, 1.57, 2.4, 5.3, 7.2], "RPBE": [-0.3, 0.0, 13.0, 13.1, 13.1], "log10_prefactor": 19.1}], "iPr-dad*": [{"step": "iPr-dad* → CH3CH(CH3)NCHCH* + CH3CH(CH3)N*", "values": "as above"}, {"step": "iPr-dad* → CH3CH(CH3)NCHCHNC(CH3)CH3* + H*", "rev-vdW-DF2": [-0.14, 1.03, 3.8, 5.5, 6.7], "r²SCAN+rVV10": [-0.13, 1.02, 3.9, 5.6, 6.8], "optB88-vdW": [-0.21, 0.99, 4.2, 5.8, 7.0], "RPBE": [0.0, 0.89, 5.3, 6.7, 7.8], "bonds_at_the_saddle": "C–H 1.75 Å", "log10_prefactor": 14.6}, {"step": "iPr-dad* → iPr-dad(g)", "rev-vdW-DF2": [3.81, 3.81, -20.0, -13.0, -8.2], "r²SCAN+rVV10": [3.98, 3.98, -21.8, -14.6, -9.5], "optB88-vdW": [3.93, 3.93, -21.3, -14.1, -9.1], "RPBE": [1.91, 1.91, 0.2, 3.6, 6.0], "log10_prefactor": 20.4}], "CH3CH(CH2)CH3*": [{"step": "CH3CH(CH2)CH3* → CH3C(CH2)CH3* + H*", "values": "as above"}]}, "the_precursor_alone": {"about": "One dose and purge of the precursor on the clean face at 400 °C, in rev-vdW-DF2's simulation.", "gases_given_off_less_taken_up_per_nm2": {"H2(g)": 5.2, "C2H2(g)": 0.51, "Ni(iPr-dad)2(g)": -0.46}, "left_on_each_nm2": {"N*": 1.8, "CH2CC*": 1.4, "C2*": 0.83, "CH*": 0.37, "Al*": 0.27, "C*": 0.064}, "one_of_its_routes": "Ni2Al3(s) + Ni(iPr-dad)2(g) → 3 NiAl(s) + 2 C2H2(g) + 4 CH2CC* + 10 H2(g) + 4 N*", "steps": [{"step": "Ni(iPr-dad)2(g) → Ni(iPr-dad)2*", "values": "as above"}, {"step": "Ni(iPr-dad)2* → Ni(iPr-dad)* + CH3CH(CH3)NCHCHNC(CH3)CH3* + H*", "values": "as above"}, {"step": "Ni(iPr-dad)* → Ni* + iPr-dad*", "values": "as above"}, {"step": "iPr-dad* → CH3CH(CH3)NCHCHNC(CH3)CH3* + H*", "values": "as above"}, {"step": "CH3CH(CH3)NCHCHNC(CH3)CH3* → CH3C(CH3)NCHCH* + CH3CH(CH3)N*", "times": "2", "values": "as above"}, {"step": "CH3C(CH3)NCHCH* → CH3C(CH3)N* + C2H2*", "times": "2", "values": "as above"}, {"step": "CH3CH(CH3)N* → CH3C(CH3)N* + H*", "times": "2", "values": "as above"}, {"step": "CH3C(CH3)N* → CH3CCH3* + N*", "times": "4", "values": "as above"}, {"step": "CH3CCH3* → CH3CCH2* + H*", "times": "4", "values": "as above"}, {"step": "CH3CCH2* → CH3CCH* + H*", "times": "4", "values": "as above"}, {"step": "CH3CCH* → CH2CCH* + H*", "times": "4", "values": "as above"}, {"step": "CH2CCH* → CH2CC* + H*", "times": "4", "values": "as above"}, {"step": "C2H2* → C2H2(g)", "times": "2", "rev-vdW-DF2": [2.91, 2.91, -13.5, -8.2, -4.4], "r²SCAN+rVV10": [3.1, 3.1, -15.5, -9.8, -5.8], "optB88-vdW": [2.95, 2.95, -13.9, -8.5, -4.7], "RPBE": [2.28, 2.28, -6.8, -2.7, 0.2], "log10_prefactor": 17.4}, {"step": "2 H* → H2*", "times": "10", "values": "as above"}, {"step": "H2* → H2(g)", "times": "10", "values": "as above"}, {"step": "Ni* → Ni(s)", "values": "as above"}, {"step": "Ni2Al3(s) → 2 NiAl(s) + Al*", "times": "3/2", "reaction_energy_eV": {"rev-vdW-DF2": 0.41, "r²SCAN+rVV10": 0.47, "optB88-vdW": 0.44, "RPBE": 0.33}}, {"step": "2/3 Ni(s) + Al* → 1/3 Ni2Al3(s)", "times": "3/2", "values": "as above"}]}, "by_thermodynamics": {"about": "Each reactant's most favourable overall reaction by itself or with the film, whatever its rate, among the calculated solids and this network's gases, by rev-vdW-DF2's free energy at 300 °C.", "Ni(iPr-dad)2": {"reaction": "5 Ni2Al3(s) + Ni(iPr-dad)2(g) → 11 NiAl(s) + 4 AlN(s) + 8 C(s) + 8 CH4(g)", "electronic energy, and free energy at 200, 300 and 400 °C with each gas at 1 bar, in eV": {"rev-vdW-DF2": [-15.77, -20.77, -21.67, -22.53], "r²SCAN+rVV10": [-17.01, -22.01, -22.91, -23.77], "optB88-vdW": [-16.17, -21.17, -22.06, -22.93], "RPBE": [-14.79, -19.79, -20.68, -21.55]}, "agreement": "The functionals agree on the sign at 300 °C, where they differ by up to 2.23 eV, or 10% of its mean size."}, "Al(CH3CH(CH2)CH3)3": {"reaction": "Al(CH3CH(CH2)CH3)3(g) → 1/4 Al4C3(s) + 9/2 C(s) + 27/4 CH4(g)", "electronic energy, and free energy at 200, 300 and 400 °C with each gas at 1 bar, in eV": {"rev-vdW-DF2": [-2.94, -6.81, -7.52, -8.21], "r²SCAN+rVV10": [-3.08, -6.95, -7.65, -8.34], "optB88-vdW": [-2.96, -6.83, -7.54, -8.23], "RPBE": [-3.07, -6.94, -7.64, -8.34]}, "agreement": "The functionals agree on the sign at 300 °C, where they differ by up to 0.13 eV, or 2% of its mean size."}}, "decomposition_in_the_gas": {"method": "Single points in Gaussian bases in our DFT code, on PBE0-D3(BJ) structures, for the single steps that a search with the learned potential OrbMol-v2 found likeliest. Saddles have transition-state theory's rates, and bonds that break without one a ceiling, from rejoining at every collision. The rates are for 10 Pa of the vapour in 100 Pa of N2, and are forward ones alone, so less is lost where the products rejoin. Surfaces, chains and routes of several steps aren't counted, and can be far faster. Against 5 measured rates of silanes' and aluminium alkyls' eliminations at high pressure, the rates were off by a mean factor of 18.1 in ωB97M-V, 19.8 in PBE0-D3(BJ) and 86.0 in r²SCAN-D4. As free-energy barriers, in ωB97M-V, 8 differences between them of over 0.2 eV (0.68 on average) were 29% off, and 100% had the right sign. So ωB97M-V missed our pass mark (tenfold, with differences under 50% off and 85% right in sign). No transition metal's rate was checked, nor the slowing at low pressure. These rates aren't in the simulation.", "Ni(iPr-dad)2": {"fastest_at_400_°C": "Ni(iPr-dad)2 → Ni(iPr-dad) + iPr-dad", "doubts": ["Some of these results are doubtful; see the notes after them."], "log10 of a ceiling on the calculated channels' forward rate per second at 200, 300 and 400 °C": {"ωB97M-V": [-4.8, -0.2, 3.0], "PBE0-D3(BJ)": [-4.6, -0.4, 2.6], "r²SCAN-D4": [-3.1, 0.8, 3.5], "ωB97M(2)": [-3.0, 1.3, 4.3]}, "notes_on_the_results": {"doubts": ["The fastest channel, Ni(iPr-dad)2 → Ni(iPr-dad) + iPr-dad, needs a change of spin, so its real rate may be lower by many powers of ten."]}}, "Al(CH3CH(CH2)CH3)3": {"fastest_at_400_°C": "Al(CH3CH(CH2)CH3)3 → AlH(CH3CH(CH2)CH3)2 + CH3C(CH2)CH3", "doubts": ["Some of these results are doubtful; see the notes after them."], "log10 of the calculated channels' forward rate per second at 200, 300 and 400 °C": {"ωB97M-V": [1.4, 3.6, 5.1], "PBE0-D3(BJ)": [2.2, 4.3, 5.7], "r²SCAN-D4": [3.6, 5.4, 6.4], "ωB97M(2)": [1.1, 3.3, 4.9], "CCSD(T)": [1.1, 3.3, 4.9]}, "notes_on_the_results": {"doubts": ["This molecule is one of the check's. At 140 °C and high pressure, ωB97M-V's rate for single molecules is 280 times too fast."]}}}}, "simulated_growth": {"about": "Simulated every 25 °C. Growth is the metal's atoms a nm² in the last cycle, and counts from 0.15. It's unlimited, as in chemical vapour deposition, if it's over 30 or if a dose of the precursor by itself still deposits over a quarter as much after 200 to 1,900 s of it, on the shared steps, which lack any traps or routes that this cycle's add. That deposit may then still be changing, by tenfold or more. What one reactant deposits otherwise is named at about that share, and etching is a net loss of the metal. Such rates assume an endless supply of gas. Self-limited growth needn't be saturated, since the cycle may clear the residues that stop a reactant by itself. A window is where growth is self-limited, the metal's share of the deposit is within 9 at.% of the film's, the precursor doesn't go on depositing with its residues, and no foreign solid is named. One is named only if it's favoured at the end of every dose (in unlimited growth, of the precursor's), among the elements and the incomplete set of compounds, nearly all binary, that were calculated. The face also has to hold over one atom a nm² of each of its foreign elements, even if only in whole ligands, so a solid may be favoured within a window too. Of several, the one that gains most for each of its atoms is named, though another may be more stable. All four functionals put every checked deposition from a halide, a carbonyl or RuO4 too far uphill, by about half of its enthalpy's mean size, so a lack of growth, or etching, may be false even where they agree.", "doubt": "As the precursor lands, a ligand already lets go of much of its hold on the metal, so its binding includes that, and its first barriers aren't those of the whole molecule. Whether a search finds such a form is partly chance, and can make similar precursors' binding differ by over 2 eV. The precursor's carbon has no sink in the model's main runs, so any that stays shuts the face, and limits the growth by assumption. A lack of deposition by the precursor alone, or a window's upper end, is therefore no sign that it's stable. In the other limit, if its carbon can also become graphite with no barrier, which may be too easy, the precursor alone still stops up to 650 °C in rev-vdW-DF2. Other residues, or fragments that don't reach bare C, can still shut the face, so that is no sign of stability either.", "rev-vdW-DF2": {"outcomes": {"50 to 75 °C": "no growth of Ni2Al3, with solid AlN favoured; the co-reactant by itself, from the clean face, goes on depositing its own metal", "100 to 475 °C": "the cycles deposit an excess of the co-reactant's metal, with solid AlN favoured; the co-reactant by itself, from the clean face, goes on depositing its own metal", "500 to 650 °C": "the cycles deposit an excess of the co-reactant's metal, with solid C favoured; the co-reactant by itself, from the clean face, goes on depositing its own metal"}, "°C": [100, 150, 200, 250, 300, 350, 400], "Ni in a cycle": [0, 0, 0, 0, 0, 0, 0], "Al in a cycle": [2.6, 29, 480, 19000, 38000, 110000, 350000], "Ni from the precursor alone, with no sink for its carbon": [0, 0, 0, 0, 0, 0, 0], "Ni from the precursor alone, if its residues can form solids, and its carbon graphite, with no barrier": [0, 0, 0, 0, 0, 0, 0], "atoms from Al(CH3CH(CH2)CH3)3 alone, in one dose after a long exposure of the clean face": [84, 1900, 28000, 57000, 55000, 170000, 460000], "still_changing_in_the_last_cycle": "50, 200 to 225 and 275 to 300 °C", "C left in broken ligands by its first dose": [10, 10, 9.5, 8.2, 7.0, 6.7, 6.3], "at_75_°C_where_the_cycles_give_no_growth": {"left_on_each_nm2": {"Al*": 12, "Al(CH3CH(CH2)CH3)*": 3.0, "H*": 1.4, "N*": 1.4}}}, "r²SCAN+rVV10": {"outcomes": {"50 °C": "no growth of Ni2Al3; the co-reactant by itself, from the clean face, goes on depositing its own metal", "75 to 150 °C": "no growth of Ni2Al3, with solid AlN favoured; the co-reactant by itself, from the clean face, goes on depositing its own metal", "175 to 575 °C": "the cycles deposit an excess of the co-reactant's metal, with solid AlN favoured; the co-reactant by itself, from the clean face, goes on depositing its own metal", "600 to 650 °C": "the cycles deposit an excess of the co-reactant's metal, with solid Al4C3 favoured; the co-reactant by itself, from the clean face, goes on depositing its own metal"}, "°C": [100, 150, 200, 250, 300, 350, 400], "Ni in a cycle": [0, 0, 0, 0, 0, 0, 0], "Al in a cycle": [0.012, 0.41, 4.5, 300, 9500, 20000, 190000], "Ni from the precursor alone, with no sink for its carbon": [0, 0, 0, 0, 0, 0, 0], "Ni from the precursor alone, if its residues can form solids, and its carbon graphite, with no barrier": [0, 0, 0, 0, 0, 0, 0], "atoms from Al(CH3CH(CH2)CH3)3 alone, in one dose after a long exposure of the clean face": [21, 340, 5700, 55000, 66000, 97000, 320000], "still_changing_in_the_last_cycle": "125, 250 to 275 and 325 to 350 °C", "C left in broken ligands by its first dose": [11, 11, 9.7, 9.1, 7.3, 6.6, 6.0], "at_150_°C_where_the_cycles_give_no_growth": {"left_on_each_nm2": {"Al*": 6.0, "Al(CH3CH(CH2)CH3)*": 3.0, "N*": 1.5, "CH2CCH*": 1.4}}}, "optB88-vdW": {"outcomes": {"50 °C": "no growth of Ni2Al3, with solid AlN favoured; the co-reactant by itself, from the clean face, goes on depositing its own metal", "75 to 475 °C": "the cycles deposit an excess of the co-reactant's metal, with solid AlN favoured; the co-reactant by itself, from the clean face, goes on depositing its own metal", "500 to 650 °C": "the cycles deposit an excess of the co-reactant's metal, with solid C favoured; the co-reactant by itself, from the clean face, goes on depositing its own metal"}, "°C": [100, 150, 200, 250, 300, 350, 400], "Ni in a cycle": [0, 0, 0, 0, 0, 0, 0], "Al in a cycle": [13, 230, 3100, 17000, 40000, 89000, 190000], "Ni from the precursor alone, with no sink for its carbon": [0, 0, 0, 0, 0, 0, 0], "Ni from the precursor alone, if its residues can form solids, and its carbon graphite, with no barrier": [0, 0, 0, 0, 0, 0, 0], "atoms from Al(CH3CH(CH2)CH3)3 alone, in one dose after a long exposure of the clean face": [52, 1000, 13000, 3600, 24000, 69000, 210000], "still_changing_in_the_last_cycle": "75, 200, 275 and 375 °C", "C left in broken ligands by its first dose": [11, 11, 10, 9.4, 7.6, 7.0, 6.3], "at_50_°C_where_the_cycles_give_no_growth": {"left_on_each_nm2": {"Al*": 9.1, "H*": 3.4, "Al(CH3CH(CH2)CH3)*": 3.0, "N*": 1.2}}}, "RPBE": {"outcomes": {"50 to 650 °C": "no growth of Ni2Al3"}, "°C": [100, 150, 200, 250, 300, 350, 400], "Ni in a cycle": [0, 0, 0, 0, 0, 0, 0], "Al in a cycle": [0, 0, 0, 0, 0, 0, 0], "Ni from the precursor alone, with no sink for its carbon": [0, 0, 0, 0, 0, 0, 0], "Ni from the precursor alone, if its residues can form solids, and its carbon graphite, with no barrier": [0, 0, 0, 0, 0, 0, 0], "still_changing_in_the_last_cycle": "425 to 475 and 525 to 625 °C", "C left in broken ligands by its first dose": [0, 0, 0, 0, 0, 0, 0], "at_400_°C_where_the_cycles_give_no_growth": {"left_on_each_nm2": {"Al*": 2.2}, "most_limiting_step": "Ni(iPr-dad)2* → Ni(iPr-dad)* + iPr-dad*, in the dose and purge of Ni(iPr-dad)2. Its barrier on the bare face is 0.54 eV. Made ten times faster both ways, it raises the growth a few cycles later from 4.8e-06 to 3.3e-05, the most of 29 tried that pile up no residue. Over the last 20 of 200 more cycles the mean growth is 2.8e-05 with that haste, and 3.1e-06 without."}}, "rev-vdW-DF2, if every adsorbate crowds every other": {"50 °C": "no growth of Ni2Al3, with solid Al4C3 favoured", "75 to 225 °C": "no growth of Ni2Al3, with solid AlN favoured; the co-reactant by itself, from the clean face, goes on depositing its own metal", "250 to 300 °C": "the cycles deposit an excess of the co-reactant's metal, with solid AlN favoured; the co-reactant by itself, from the clean face, goes on depositing its own metal", "325 to 350 °C": "the cycles deposit an excess of the co-reactant's metal, with solid AlN favoured", "375 to 475 °C": "no growth of Ni2Al3, with solid AlN favoured; the co-reactant by itself, from the clean face, goes on depositing its own metal", "500 to 525 °C": "the cycles deposit an excess of the co-reactant's metal, with solid AlN favoured; the co-reactant by itself, from the clean face, goes on depositing its own metal", "550 to 575 °C": "the cycles deposit an excess of the co-reactant's metal, with solid C favoured; the co-reactant by itself, from the clean face, goes on depositing its own metal", "600 to 650 °C": "the cycles deposit an excess of the co-reactant's metal, with solid AlN favoured; the co-reactant by itself, from the clean face, goes on depositing its own metal"}}, "one_simulated_cycle": {"about": "Cycle 100 of rev-vdW-DF2's simulation at 400 °C, on each nm². Only the largest amounts are given.", "doses": [{"dose": "Ni(iPr-dad)2", "gases_given_off_less_taken_up": {"H2(g)": 0.036}, "left_after_its_purge": {"Al*": 12, "CH*": 2.2, "N*": 1.8, "C*": 0.21}, "change_in_solids": {"Al(s)": 0.044}}, {"dose": "Al(CH3CH(CH2)CH3)3", "gases_given_off_less_taken_up": {"CH3C(CH2)CH3(g)": 1000000, "H2(g)": 520000, "Al(CH3CH(CH2)CH3)3(g)": -350000, "CH3CH(CH3)CH3(g)": 13, "CH4(g)": 0.0075, "CH3CCH(g)": 0.0074}, "left_after_its_purge": {"Al*": 12, "CH*": 2.2, "N*": 1.8, "C*": 0.14}, "change_in_solids": {"Al(s)": 350000}}]}, "simulated_window_up_to_400_°C": {"rev-vdW-DF2": "none", "r²SCAN+rVV10": "none", "optB88-vdW": "none", "RPBE": "none", "agreement": "No functional has one.", "rev-vdW-DF2, if every adsorbate crowds every other": "none"}}